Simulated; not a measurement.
{"property": "core-level binding energies and their shifts (XPS)", "surface": "amorphous SiO₂ with 4.1 OH per nm²", "species": "What this step leaves on the surface.", "step": "First ligand exchange, on amorphous SiO₂ with 4.1 OH per nm²: SiPh(OMe)₃ binds at O–H and loses OMe as MeOH", "equation": "O–H* + SiPh(OMe)₃ → O–SiPh(OMe)₂* + MeOH", "notation": "A star marks what is bound to the surface. Ph is phenyl and OMe is methoxo.", "molecules": ["SiPh(OMe)₃, trimethoxy(phenyl)silane", "MeOH, methanol"], "structure_from": "r²SCAN+rVV10 in our DFT code relaxed it, after a search with a learned potential. In that functional the step's energy is -1.02 eV, where a negative one is downhill. That doesn't show that the step occurs, and the product may have lower forms.", "series": ["Core levels after a step on several surfaces: SiPh(OMe)₃ binds at X–H and loses OMe as MeOH, changing the surface", "Core levels after a step on amorphous SiO₂ with 4.1 OH per nm²: a precursor of Si binds at O–H and loses OMe as MeOH, changing the rest of the precursor", "Core levels after a step on amorphous SiO₂ with 4.1 OH per nm²: SiPh(OMe)₃ binds at O–H and loses L as HL, changing which ligand L reacts", "Core levels after a step on amorphous SiO₂ with 4.1 OH per nm²: SiPh(OMe)₃ loses one OMe after another, the first as it arrives from the gas, changing the number of ligands already lost"], "slab": "The slab was cut from a glass that the learned potential PET-MAD-S 1.6 quenched from the melt, and that r²SCAN+rVV10 relaxed to zero stress. Its lower part is held, and the cut bonds there are capped with H or OH. That potential chose which silanols to condense, and annealed the top, and r²SCAN+rVV10 then chose among several forms. Here its cell has 62 O, 30 Si, 22 H and 8 C in all, on 1.45 nm², which makes 0.69 of the added species per nm². This is one patch of 1.5 nm² of one glass, whose sites differ from each other and from other patches'. It has strained small rings, and hollows about 5 Å deep. The clean face is metastable, as a rearranged form of a slab of 101 atoms lies about 1.6 eV lower in r²SCAN+rVV10.", "definition": "A binding energy is the energy that takes one electron out of that atom's core shell, with the other electrons relaxed and the nuclei held, as in the main line of an X-ray photoelectron spectrum (XPS). It counts from the clean face's vacuum level, with the substrate's own lines held where they are on the clean face, as spectra are aligned in practice. A measured spectrum counts from the sample's Fermi level, and so lies several eV lower, so it's the distances between the lines here, the substrate's included, that compare with one. A shift is this line less the other, so that a positive one is a higher binding energy. Its initial-state part is the change in the depth of the shell's Kohn–Sham level without a hole, and its final-state part is the rest, which is negative where the hole is better screened. Satellites, multiplets and vibrations are left out.", "method": "Plane-wave PAW DFT in VASP 6.6.1, in r²SCAN, HSE06 and PBEsol, all on that one structure, with a cutoff of 450 eV, real-space projectors, Gaussian smearing of 0.05 eV, the Γ point, and the Coulomb kernel cut off across the vacuum. The PAW files are O, Si_GW, H and C. Each energy is the difference of two self-consistent total energies, with and without the hole (ΔSCF). The hole is spherical and has no spin, and the rest of the core is frozen. The runs have no spin. The electron leaves the slab. Our own classical correction turns the thin slab, with a hole in every cell, into a thick solid with one hole. It treats the hole as a charge in a layered dielectric (after Komsa and Pasquarello, Phys. Rev. Lett. 110, 095505, 2013), whose permittivity is the slab's own answer to a field in r²SCAN. With a hole the bands' fillings are held, with few or no empty bands, so VASP's warnings of too few bands and of their order are expected. The energy is minimised until a step gains under 3 meV, or for at most 16 steps (twice, if those still gain over 30), in PBEsol from the ground state's orbitals, and then in each other functional from the last one's. That aims at the state which grows out of the ground state, though where the hole pulls an empty level down, electrons can drift into it. Charges are Bader's, from critic2, and count the hole's own. They're only a rough guide to a shift, since a hole makes its atom's basin swell, and the border between two atoms of one element moves easily. So a species' gain of Bader electrons overstates what the hole draws from the slab, most of all where its atom is bonded to the surface. A bond here is a distance within about 0.4 Å of the sum of two covalent radii. For H that is 0.3 Å, so a line's fragment may be named without an H that bridges to the surface.", "scale": "The calculation gives only differences, so each functional is made to match one measured line of each element, which no shift depends on: Si 2p3/2 at 107.1 eV in SiH4 gas (our estimate from the 107.3 eV that Ozaki et al., 2016 give for Si 2p, which we take for the doublet's centre); O 1s at 539.9 eV in H2O gas (as given by Ozaki et al., 2016); C 1s at 290.84 eV in CH4 gas (as given by Wang and Chong, 2025).", "known_errors": "Our lab check was on OH, water and small molecules on oxides, half of them on TiO₂. r²SCAN missed 14 measured shifts between two lines of one element in one sample by 0.30 eV on average, or 11% of their mean size (HSE06 by 0.31 eV and PBEsol by 0.29 eV), and by 1.1 at most, and had the right sign in 14 of the 14 of 0.2 eV or more. It missed 4 distances between lines of unlike elements by 0.34 eV on average, or 0.16% (HSE06 by 0.26 eV and PBEsol by 0.53 eV), and by 0.5 at most. That met our own marks. It had no case like this one, with such a species on this sort of substrate, so these values' errors may be larger. On the molecules by which we chose the PAW files, r²SCAN's shifts differed on average from those of all-electron PySCF, whose whole core relaxes, by 0.18 eV for Si (7%; 6 molecules; 0.11 eV in the final-state part alone), 0.03 eV for O (2%; 8 molecules; 0.05 eV in the final-state part alone) and 0.05 eV for C (1%; 10 molecules; 0.03 eV in the final-state part alone). In tests on a few insulators and semiconductors, a line moved by 0.03 eV on average and 0.16 at most with the holes twice as far apart, at the same coverage (21 holes, in PBEsol); by 0.03 eV on average and 0.10 at most with a thicker slab (9 holes, in PBEsol); by 0.01 eV on average and 0.08 at most with a finer k-mesh (15 holes, in PBEsol); by 0.03 eV on average and 0.13 at most with a cutoff of 600 eV and exact projectors (9 holes, in r²SCAN). Between our thin slabs of one compound, the distance of the substrate's own lines from each other varies by up to about 0.4 eV (0.7 in SrTiO₃). No shift of a surface species from a free molecule was checked against measurements, and such a one also has the error of the face's vacuum level. The lines are for this coverage, and include the field of the species in the other cells. In three PBEsol tests outside metals, a quarter of the coverage moved a line by 0.14 to 0.37 eV, or 14 to 27% of the species' change to the vacuum level. A line also depends on its structure: bonds 0.02 Å shorter moved one molecule's Hf 4f by 0.22 eV.", "substrate": {"about": "Its own lines are of a hole on one atom near the clean slab's middle, which is only 5 Å under its outermost atoms, moved by their initial-state shifts to the mean of that element's atoms there.", "binding_energy_eV": {"Si 2p3/2": {"r²SCAN": 108.86, "HSE06": 108.91, "PBEsol": 108.59}, "O 1s": {"r²SCAN": 538.2, "HSE06": 538.17, "PBEsol": 538.16}}, "standard_deviation_of_those_atoms'_levels_in_r²SCAN_eV": {"Si": 0.18, "O": 0.16}, "electronic_permittivity_in_the_slab's_middle_in_r²SCAN": 2.3, "change_of_the_vacuum_level_from_the_clean_face's_in_r²SCAN_eV": -0.36}, "lines": [{"line": "Si 2p3/2", "atom": "Si1", "which_is": "Si in C8H11O2Si, bonded to 2 O and C, and to O of the surface", "atoms_like_it_with_itself": 1, "bond_lengths_ang": {"O": [1.62, 1.65], "C": [1.83], "surface O": [1.65]}, "height_over_the_clean_face's_outermost_heavy_atom_ang": 0.7, "binding_energy_eV": {"r²SCAN": 107.79, "HSE06": 107.85, "PBEsol": 107.64}, "shifts": [{"from": "the substrate's own line", "eV": {"r²SCAN": -1.07, "HSE06": -1.06, "PBEsol": -0.95}, "initial-state_part_in_r²SCAN_eV": -0.93, "final-state_part_in_r²SCAN_eV": -0.14}, {"from": "free SiPh(OMe)3's Si bonded to 3 O and C", "eV": {"r²SCAN": 0.67, "HSE06": 0.68, "PBEsol": 0.62}, "initial-state_part_in_r²SCAN_eV": 1.27, "final-state_part_in_r²SCAN_eV": -0.6}], "in_r²SCAN": {"bader_charge_without_and_with_the_hole_e": [3.1, 2.93], "species'_gain_of_bader_electrons_with_the_hole": 0.2, "correction_for_the_hole's_images_already_included_eV": 2.43}}, {"line": "O 1s", "atom": "O2", "which_is": "O in C8H11O2Si, bonded to C and Si", "atoms_like_it_with_itself": 1, "bond_lengths_ang": {"C": [1.43], "Si": [1.62]}, "height_over_the_clean_face's_outermost_heavy_atom_ang": 2.0, "binding_energy_eV": {"r²SCAN": 538.15, "HSE06": 538.13, "PBEsol": 538.2}, "shifts": [{"from": "the substrate's own line", "eV": {"r²SCAN": -0.06, "HSE06": -0.04, "PBEsol": 0.04}, "initial-state_part_in_r²SCAN_eV": -0.27, "final-state_part_in_r²SCAN_eV": 0.21}, {"from": "free SiPh(OMe)3's O bonded to C and Si", "eV": {"r²SCAN": 0.35, "HSE06": 0.36, "PBEsol": 0.31}, "initial-state_part_in_r²SCAN_eV": 0.9, "final-state_part_in_r²SCAN_eV": -0.55}], "in_r²SCAN": {"bader_charge_without_and_with_the_hole_e": [-1.39, -0.78], "species'_gain_of_bader_electrons_with_the_hole": 0.08, "correction_for_the_hole's_images_already_included_eV": 2.55}}, {"line": "O 1s", "atom": "O3", "which_is": "O in C8H11O2Si, bonded to C and Si", "atoms_like_it_with_itself": 1, "bond_lengths_ang": {"C": [1.44], "Si": [1.65]}, "hydrogen_bonds": ["accepted from O, 1.80 Å from the H"], "height_over_the_clean_face's_outermost_heavy_atom_ang": 1.0, "binding_energy_eV": {"r²SCAN": 538.39, "HSE06": 538.38, "PBEsol": 538.46}, "shifts": [{"from": "the substrate's own line", "eV": {"r²SCAN": 0.19, "HSE06": 0.21, "PBEsol": 0.3}, "initial-state_part_in_r²SCAN_eV": 0.15, "final-state_part_in_r²SCAN_eV": 0.04}, {"from": "free SiPh(OMe)3's O bonded to C and Si", "eV": {"r²SCAN": 0.6, "HSE06": 0.61, "PBEsol": 0.56}, "initial-state_part_in_r²SCAN_eV": 1.32, "final-state_part_in_r²SCAN_eV": -0.72}], "in_r²SCAN": {"bader_charge_without_and_with_the_hole_e": [-1.39, -0.79], "species'_gain_of_bader_electrons_with_the_hole": 0.09, "correction_for_the_hole's_images_already_included_eV": 2.48}}, {"line": "C 1s", "atom": "C4", "which_is": "C in C8H11O2Si, bonded to 2 C and Si", "atoms_like_it_with_itself": 1, "bond_lengths_ang": {"C": [1.4, 1.4], "Si": [1.83]}, "height_over_the_clean_face's_outermost_heavy_atom_ang": 0.1, "binding_energy_eV": {"r²SCAN": 289.56, "HSE06": 289.63, "PBEsol": 289.68}, "shifts": [{"from": "free SiPh(OMe)3's C bonded to 2 C and Si", "eV": {"r²SCAN": -0.04, "HSE06": -0.05, "PBEsol": -0.1}, "initial-state_part_in_r²SCAN_eV": 0.59, "final-state_part_in_r²SCAN_eV": -0.63}], "in_r²SCAN": {"bader_charge_without_and_with_the_hole_e": [-0.76, -1.52], "species'_gain_of_bader_electrons_with_the_hole": 0.08, "correction_for_the_hole's_images_already_included_eV": 2.35}}, {"line": "C 1s", "atom": "C5", "which_is": "C in C8H11O2Si, bonded to 3 H and O", "atoms_like_it_with_itself": 2, "bond_lengths_ang": {"H": [1.09, 1.09, 1.09], "O": [1.43]}, "height_over_the_clean_face's_outermost_heavy_atom_ang": 2.6, "binding_energy_eV": {"r²SCAN": 292.43, "HSE06": 292.46, "PBEsol": 292.32}, "shifts": [{"from": "free SiPh(OMe)3's C bonded to 3 H and O", "eV": {"r²SCAN": 0.29, "HSE06": 0.3, "PBEsol": 0.24}, "initial-state_part_in_r²SCAN_eV": 0.8, "final-state_part_in_r²SCAN_eV": -0.51}], "in_r²SCAN": {"bader_charge_without_and_with_the_hole_e": [0.51, -0.55], "species'_gain_of_bader_electrons_with_the_hole": 0.05, "range_of_the_like_atoms'_initial-state_shifts_from_this_one_eV": [0.0, 0.06], "correction_for_the_hole's_images_already_included_eV": 2.62}}, {"line": "C 1s", "atom": "C6", "which_is": "C in C8H11O2Si, bonded to H and 2 C", "atoms_like_it_with_itself": 5, "bond_lengths_ang": {"H": [1.08], "C": [1.39, 1.39]}, "height_over_the_clean_face's_outermost_heavy_atom_ang": -1.1, "binding_energy_eV": {"r²SCAN": 289.8, "HSE06": 289.84, "PBEsol": 289.81}, "shifts": [{"from": "free SiPh(OMe)3's C bonded to H and 2 C (the mean of 5 such atoms, at 290.14 eV in r²SCAN, which lie from 290.06 to 290.19)", "eV": {"r²SCAN": -0.34, "HSE06": -0.36, "PBEsol": -0.41}, "initial-state_part_in_r²SCAN_eV": 0.33, "final-state_part_in_r²SCAN_eV": -0.67}], "in_r²SCAN": {"bader_charge_without_and_with_the_hole_e": [-0.02, -1.23], "species'_gain_of_bader_electrons_with_the_hole": 0.06, "range_of_the_like_atoms'_initial-state_shifts_from_this_one_eV": [-0.12, 0.18], "correction_for_the_hole's_images_already_included_eV": 2.31}}, {"line": "O 1s", "atom": "O7", "which_is": "surface O bonded to Si, and to Si of the species", "atoms_like_it_with_itself": 1, "bond_lengths_ang": {"Si": [1.63], "species Si": [1.65]}, "hydrogen_bonds": ["accepted from O, 2.00 Å from the H"], "height_over_the_clean_face's_outermost_heavy_atom_ang": -0.4, "binding_energy_eV": {"r²SCAN": 538.29, "HSE06": 538.26, "PBEsol": 538.29}, "shifts": [{"from": "the substrate's own line", "eV": {"r²SCAN": 0.08, "HSE06": 0.09, "PBEsol": 0.13}, "initial-state_part_in_r²SCAN_eV": 0.21, "final-state_part_in_r²SCAN_eV": -0.13}], "in_r²SCAN": {"bader_charge_without_and_with_the_hole_e": [-1.62, -0.92], "correction_for_the_hole's_images_already_included_eV": 2.34}}], "agreement_of_the_functionals": {"shifts_whose_sign_they_agree_on": 7, "shifts_whose_sign_they_disagree_on": 0, "other_shifts_within_0.1_eV_of_zero_in_one_or_more": 3, "their_mean_span": "0.07 eV, or 19% of the shifts' mean size"}, "clean_face's_top_atoms'_binding_energies_in_r²SCAN_eV": ["O bonded to H and Si, 0.0 Å deep: 537.80", "O bonded to H and Si, 0.4 Å deep: 538.92", "Si bonded to 4 O, 1.7 Å deep: 108.88", "O bonded to 2 Si, 2.8 Å deep: 538.15"], "structure": {"about": "In Å, with z along the outward normal. The atoms with lines are numbered, and the rest of the species and the slab's nearest atoms follow.", "cell_ang": [[12.048, 0.0, 0.0], [-0.184, 12.041, 0.0], [0.0, 0.0, 24.0]], "atoms": ["Si1 0.00 0.00 0.00", "O2 -0.01 0.93 1.33", "O3 -0.65 -1.48 0.31", "C4 1.71 -0.10 -0.65", "C5 -1.20 1.46 1.90", "C6 4.26 -0.16 -1.81", "O7 -1.07 0.62 -1.10", "C 2.15 -1.23 -1.36", "C 3.41 -1.26 -1.93", "C 3.85 0.96 -1.09", "C 2.59 0.99 -0.51", "H 1.49 -2.08 -1.47", "H 3.74 -2.14 -2.47", "H 5.24 -0.18 -2.28", "H 4.52 1.80 -0.99", "H 2.28 1.86 0.05", "H -1.58 2.29 1.29", "H -1.98 0.70 1.98", "H -0.96 1.83 2.89", "C -0.18 -2.21 1.46", "H 0.86 -2.53 1.32", "H -0.25 -1.59 2.36", "H -0.81 -3.09 1.57", "Si -1.07 1.92 -2.08", "H -0.95 -2.92 -0.72", "H -3.03 0.22 -1.01", "O -5.15 2.75 -1.53", "O -5.16 -1.89 -3.38", "O -2.56 2.50 -2.15", "H -4.77 -0.97 -0.82", "O -0.58 1.47 -3.58", "O -0.08 3.07 -1.48", "O -1.02 -3.81 -1.13", "O -3.94 0.45 -1.27", "O -6.06 -3.93 -1.96", "O -4.98 -1.91 -0.71", "H -5.24 3.68 -1.78", "O 1.70 -2.74 -4.69", "O 1.45 -0.08 -4.30", "O 1.71 2.53 -3.22", "O -4.36 1.39 -3.73", "Si -4.90 -2.81 -2.03", "O 2.70 -5.07 -3.63", "Si -4.04 1.80 -2.18", "Si 0.93 3.79 -2.54"]}, "run_times": ["the ground state of a slab in VASP, in PBEsol and then r²SCAN and then HSE06, with its answer to a field (122 atoms): 886 s on 16 vCPUs (Intel Xeon).", "a core hole of a slab in VASP, in PBEsol and then r²SCAN and then HSE06, 7 runs (122 atoms): 889 to 1,557 s each on 16 vCPUs (AMD EPYC, Intel Xeon)."]}